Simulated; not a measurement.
{"formula": "Cr3PtB3", "space_group": "Cmcm", "property": "altermagnetism and spin splitting", "method": {"name": "r²SCAN", "program": "dft", "known_error": "Its classing of a given order agreed with a second analysis for all 137 antiferromagnets in our tests, so it is as sure as the calculated order and structure."}, "notes": ["The values leave out spin–orbit coupling.", "The remaining notes are on the crystal's structure and ground state.", "r²SCAN puts the magnetic metals Cr, Fe and Co too low in energy beside many of their compounds, so one that has been made can seem unstable, most of all where that element is among its competing phases.", "r²SCAN can give a metal moments that are too large, or that the real one lacks, and can choose the wrong order."], "values": {"is_altermagnet": false, "largest_spin_moment_within_a_sphere_μB": 2.41, "best_other_order_less_best_altermagnet_meV_per_magnetic_atom": -119}, "structure": {"cell": {"a": 3.21, "b": 8.251, "c": 10.809}, "sites": [["Cr", "4c", 0, -0.0001, 0.25], ["Cr", "8f", 0, 0.2888, 0.1186], ["Pt", "4a", 0, 0, 0], ["B", "4c", 0, 0.7109, 0.25], ["B", "8f", 0, 0.4069, 0.6164]], "relaxed_in": "r²SCAN", "starting_structure": "a guess, made by putting other elements into a known structure and scaling its cell"}, "ground_state": {"method": "r²SCAN", "program": "dft", "energy_above_hull_meV_per_atom": 122, "magnetic_order": "antiferromagnetic"}, "notes_on_the_results": {"notes": ["In the calculated order, spins are opposed in all of the Cr1–Cr2 pairs at 2.77 Å and in none of the Cr2–Cr2 pairs at 2.84 Å. An element's sites are numbered as they come in the structure. The real crystal's pattern can be another.", "It isn't an altermagnet, since an inversion takes one spin's atoms to the other's, which makes the two spins' bands the same at every k-point. Of the orders that were searched, the best altermagnet lies 119 meV per Cr higher. That compares the best order of each sort on the structure and k-points of the search's rougher runs, and so leaves out what each gains by relaxing."]}}